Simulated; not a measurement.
{"formula": "Sr3TiMoO7", "space_group": "Imm2", "property": "a calculation that gave no result", "of": {"calculation": "the phonons' Boltzmann equation", "settings": {"functional": "r2SCAN+U", "temperature": 300, "grain": 100}}, "method": {"name": "the phonons' Boltzmann equation, for the crystal as relaxed in r²SCAN+U (U = 1.4 eV on Ti and 2.7 eV on Mo)", "program": "dft"}, "notes": ["The remaining notes are on the crystal's structure and ground state.", "r²SCAN+U can choose the wrong magnetic order, or give one to a crystal that really has none.", "With a U, an order of the d orbitals can distort a crystal far more than it really does."], "caution": "Some of these results are doubtful; see the notes after them.", "structure": {"cell": {"a": 3.901, "b": 3.976, "c": 20.624}, "sites": [["Sr", "2a", 0, 0, 0], ["Sr", "2a", 0, 0, 0.1798], ["Sr", "2a", 0, 0, 0.3717], ["Ti", "2a", 0, 0, 0.5855], ["Mo", "2a", 0, 0, 0.7812], ["O", "2a", 0, 0, 0.491], ["O", "2a", 0, 0, 0.6808], ["O", "2a", 0, 0, 0.8819], ["O", "2b", 0, 0.5, 0.0873], ["O", "2b", 0, 0.5, 0.2807], ["O", "2b", 0, 0.5, 0.5868], ["O", "2b", 0, 0.5, 0.7806]], "relaxed_in": "r²SCAN+U (U = 1.4 eV on Ti and 2.7 eV on Mo)", "starting_structure": "a guess, made by putting other elements into another crystal's structure, and relaxing or resizing it with learned potentials"}, "ground_state": {"method": "r²SCAN+U", "program": "dft", "energy_above_hull_meV_per_atom": 12, "magnetic_order": "antiferromagnetic", "kind_of_order_is_decided_in_this_method": false}, "notes_on_the_results": {"notes": ["Those differ slightly, which adds to the error of any difference between the runs, and can by itself fail a check.", "The conductivity isn't settled, since the fitted force constants miss the cubic forces by 54.3%, where the limit is 25%. That is a failure of the fit, which in a magnet or a metal can come of the electrons changing their state as the atoms move.", "The remaining notes are on the crystal's structure and ground state.", "The crystal's structure is within 0.1 Å of space group I4mm.", "The crystal's relaxation began in space group I4mm with 12 atoms in the primitive cell, and didn't keep that symmetry.", "The magnetic order is undecided, since the states that were compared may fill their orbitals differently.", "The crystal comes out as a metal with its U, which suits insulators: a U favours moments, and an order of charges or orbitals that would open a gap can be missed."]}, "run_times": {"this_calculation": ["Drawing of randomly displaced supercells: 1 s on 4 vCPUs (Intel Xeon).", "r²SCAN+U single point, 57 runs (spin-polarised): from 3.1 min (72 atoms, 3×3×3 k-mesh) to 43 min (120 atoms, 36 k-points) on 16 vCPUs (AMD EPYC), summing to 14 h.", "r²SCAN+U single point (120 atoms, 40 k-points, spin-polarised): 20 min on 32 vCPUs (AMD EPYC).", "r²SCAN+U single point, 2 runs (spin-polarised): 45 min (96 atoms, 3×3×3 k-mesh) and 80 min (120 atoms, 18 k-points) on 16 vCPUs (AMD EPYC).", "r²SCAN+U single point, 2 runs (spin-polarised): 27 min (96 atoms, 48 k-points) and 83 min (120 atoms, 40 k-points) on 32 vCPUs (AMD EPYC).", "phono3py, harmonic phonons, after a fit of force constants to given forces (12 atoms, 726 q-points): 2.0 min on 16 vCPUs (AMD EPYC).", "Together these used 319 vCPU-hours."]}}